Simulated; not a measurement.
{"material": "amorphous Hf₀.₈Mg₀.₂O₁.₈ on GaN", "family": "amorphous insulators on GaN and silicon carbide", "design": {"channel": "GaN", "host": "Hf", "guest": "Mg", "share": 0.2, "nitrogen": 0}, "what": "one periodic stack of amorphous Hf₀.₈Mg₀.₂O₁.₈ and GaN(0001), with two interfaces", "formula": "Ga120Hf32Mg8H18N120O81", "method": "Quenched from the melt with the learned potential PET-MAD, and partly relaxed in r²SCAN with the channel's inner planes held. The barriers use this stack's line-up, HSE06 edges for the channel, and dielectric-dependent PBE0 edges for the vibrating glass. The channel is two mirrored halves, whose backs are capped with hydrogen and face each other across a gap.", "check_against_measurements": {"summary": "Barriers for holes were compared with 18 photoemission values from three groups, mostly of simple oxides on GaN. A change of insulator within one group's values was 0.63 eV off, against 1.03 eV for predicting no change, but among the metal oxides alone it was hardly better than predicting no change. Barriers for electrons failed the same check (1.6 eV off, no better than no change), and oxynitrides, the interface's own dipole and the other properties are unchecked.", "properties": {"barrier for holes": {"bar": "missed, with an error in a change of 0.63 eV, where 0.5 was allowed and predicting no change gives 1.03", "least_change_taken_as_resolved": "0.65 eV"}}, "failed": {"barrier for electrons": "an error in a change of 1.63 eV, against a bar of 0.50 and 1.60 for predicting no change"}}, "caveats": ["The hybrid's gaps of these glasses can miss those of real films by about 2 eV either way. Silica's is 9.9 eV against a measured 8.9 (Afanas'ev and Stesmans, 2000), and MgO's barriers on GaN are 2.3 eV for holes and 0.1 for electrons, against a measured 1.2 and 2.8 (Supardan and colleagues, 2019)."], "caution": "Some of these results are doubtful; see the notes after them.", "against_photoemission": "This very pair wasn't compared. In the check's HfO₂ on GaN, the barrier for holes is 0.31 eV above the median of 2 series of measurements (whose values span 1.3 eV). This design may miss by another amount.", "quench_ps": 13.8, "barriers_ev": {"electrons": 1.589, "holes": 1.446}, "r2scan_gap_at_one_k_point_ev": 2.269, "largest_force_left_ev_angstrom": 0.092, "structure_from_learned_potential": {"lattice_angstrom": [[9.567, 5.524, 0.0], [-9.567, 5.524, 0.0], [0.0, 0.0, 46.334]], "sites_fractional": [["Ga", 0.0012, 0.4995, 0.6029], ["Ga", 0.1702, 0.834, 0.6041], ["Ga", 0.004, 0.0034, 0.6065], ["Ga", 0.1716, 0.3367, 0.605], ["Ga", 0.3364, 0.6708, 0.605], ["Ga", 0.3367, 0.168, 0.6058], ["Ga", 0.5021, 0.5, 0.6058], ["Ga", 0.668, 0.8348, 0.6059], ["Ga", 0.5066, 0.0033, 0.6037], ["Ga", 0.6702, 0.3348, 0.6052], ["Ga", 0.8357, 0.6683, 0.6059], ["Ga", 0.8386, 0.1675, 0.6049], ["N", 0.1682, 0.6687, 0.5902], ["N", 0.3361, 0.002, 0.5915], ["N", 0.17, 0.1664, 0.5917], ["N", 0.3388, 0.5039, 0.5918], ["N", 0.5047, 0.8359, 0.5912], ["N", 0.5021, 0.3338, 0.592], ["N", 0.6681, 0.6673, 0.5921], ["N", 0.8367, 0.9992, 0.5921], ["N", 0.6734, 0.171, 0.591], ["N", 0.8333, 0.5021, 0.5915], ["N", 0.0028, 0.8359, 0.5924], ["N", 0.0038, 0.3326, 0.5909], ["Ga", 0.1672, 0.6672, 0.5489], ["Ga", 0.3335, 0.0005, 0.5494], ["Ga", 0.1669, 0.1662, 0.5497], ["Ga", 0.3342, 0.5006, 0.5497], ["Ga", 0.5007, 0.8334, 0.5493], ["Ga", 0.5001, 0.3333, 0.5497], ["Ga", 0.6667, 0.6667, 0.5499], ["Ga", 0.8338, 0.9996, 0.5498], ["Ga", 0.6679, 0.1676, 0.5492], ["Ga", 0.8329, 0.5004, 0.5494], ["Ga", 0.0002, 0.8338, 0.5498], ["Ga", 0.0005, 0.3328, 0.5491], ["N", 0.0, 0.5, 0.5357], ["N", 0.1667, 0.8333, 0.5357], ["N", 0.0, 0.0, 0.5357], ["N", 0.1667, 0.3333, 0.5357], ["N", 0.3333, 0.6667, 0.5357], ["N", 0.3333, 0.1667, 0.5357], ["N", 0.5, 0.5, 0.5357], ["N", 0.6667, 0.8333, 0.5357], ["N", 0.5, 0.0, 0.5357], ["N", 0.6667, 0.3333, 0.5357], ["N", 0.8333, 0.6667, 0.5357], ["N", 0.8333, 0.1667, 0.5357], ["Ga", 0.0, 0.5, 0.4934], ["Ga", 0.1667, 0.8333, 0.4934], ["Ga", 0.0, 0.0, 0.4934], ["Ga", 0.1667, 0.3333, 0.4934], ["Ga", 0.3333, 0.6667, 0.4934], ["Ga", 0.3333, 0.1667, 0.4934], ["Ga", 0.5, 0.5, 0.4934], ["Ga", 0.6667, 0.8333, 0.4934], ["Ga", 0.5, 0.0, 0.4934], ["Ga", 0.6667, 0.3333, 0.4934], ["Ga", 0.8333, 0.6667, 0.4934], ["Ga", 0.8333, 0.1667, 0.4934], ["N", 0.1667, 0.6667, 0.4796], ["N", 0.3333, 1.0, 0.4796], ["N", 0.1667, 0.1667, 0.4796], ["N", 0.3333, 0.5, 0.4796], ["N", 0.5, 0.8333, 0.4796], ["N", 0.5, 0.3333, 0.4796], ["N", 0.6667, 0.6667, 0.4796], ["N", 0.8333, 1.0, 0.4796], ["N", 0.6667, 0.1667, 0.4796], ["N", 0.8333, 0.5, 0.4796], ["N", 0.0, 0.8333, 0.4796], ["N", 1.0, 0.3333, 0.4796], ["Ga", 0.1667, 0.6667, 0.4374], ["Ga", 0.3333, 1.0, 0.4374], ["Ga", 0.1667, 0.1667, 0.4374], ["Ga", 0.3333, 0.5, 0.4374], ["Ga", 0.5, 0.8333, 0.4374], ["Ga", 0.5, 0.3333, 0.4374], ["Ga", 0.6667, 0.6667, 0.4374], ["Ga", 0.8333, 1.0, 0.4374], ["Ga", 0.6667, 0.1667, 0.4374], ["Ga", 0.8333, 0.5, 0.4374], ["Ga", 0.0, 0.8333, 0.4374], ["Ga", 1.0, 0.3333, 0.4374], ["N", 0.0, 0.5, 0.4236], ["N", 0.1667, 0.8333, 0.4236], ["N", 0.0, 0.0, 0.4236], ["N", 0.1667, 0.3333, 0.4236], ["N", 0.3333, 0.6667, 0.4236], ["N", 0.3333, 0.1667, 0.4236], ["N", 0.5, 0.5, 0.4236], ["N", 0.6667, 0.8333, 0.4236], ["N", 0.5, 0.0, 0.4236], ["N", 0.6667, 0.3333, 0.4236], ["N", 0.8333, 0.6667, 0.4236], ["N", 0.8333, 0.1667, 0.4236], ["Ga", 0.0, 0.5, 0.3813], ["Ga", 0.1667, 0.8333, 0.3813], ["Ga", 0.0, 0.0, 0.3813], ["Ga", 0.1667, 0.3333, 0.3813], ["Ga", 0.3333, 0.6667, 0.3813], ["Ga", 0.3333, 0.1667, 0.3813], ["Ga", 0.5, 0.5, 0.3813], ["Ga", 0.6667, 0.8333, 0.3813], ["Ga", 0.5, 0.0, 0.3813], ["Ga", 0.6667, 0.3333, 0.3813], ["Ga", 0.8333, 0.6667, 0.3813], ["Ga", 0.8333, 0.1667, 0.3813], ["N", 0.1667, 0.6667, 0.3675], ["N", 0.3333, 1.0, 0.3675], ["N", 0.1667, 0.1667, 0.3675], ["N", 0.3333, 0.5, 0.3675], ["N", 0.5, 0.8333, 0.3675], ["N", 0.5, 0.3333, 0.3675], ["N", 0.6667, 0.6667, 0.3675], ["N", 0.8333, 1.0, 0.3675], ["N", 0.6667, 0.1667, 0.3675], ["N", 0.8333, 0.5, 0.3675], ["N", 0.0, 0.8333, 0.3675], ["N", 1.0, 0.3333, 0.3675], ["H", 0.3333, 1.0, 0.3455], ["H", 0.1667, 0.1667, 0.3455], ["H", 0.3333, 0.5, 0.3455], ["H", 0.5, 0.8333, 0.3455], ["H", 0.6667, 0.6667, 0.3455], ["H", 0.6667, 0.1667, 0.3455], ["H", 0.8333, 0.5, 0.3455], ["H", 0.0, 0.8333, 0.3455], ["H", 1.0, 0.3333, 0.3455], ["Ga", 0.9998, 0.4988, 0.0], ["Ga", 0.1664, 0.8327, 0.0009], ["Ga", 0.0042, 0.0, 0.0014], ["Ga", 0.1656, 0.3336, 0.9994], ["Ga", 0.3375, 0.6657, 0.9993], ["Ga", 0.333, 0.1678, 0.0003], ["Ga", 0.5, 0.5003, 0.9996], ["Ga", 0.6677, 0.8311, 0.9999], ["Ga", 0.5024, 0.0016, 0.001], ["Ga", 0.6684, 0.333, 0.0005], ["Ga", 0.8327, 0.6652, 0.0002], ["Ga", 0.835, 0.1704, 0.999], ["N", 0.1701, 0.6668, 0.0129], ["N", 0.3328, 0.0007, 0.0138], ["N", 0.1686, 0.1686, 0.0143], ["N", 0.3338, 0.5003, 0.0138], ["N", 0.5019, 0.8337, 0.0136], ["N", 0.5004, 0.334, 0.0132], ["N", 0.666, 0.6648, 0.0139], ["N", 0.8346, 0.0002, 0.0129], ["N", 0.6677, 0.166, 0.0145], ["N", 0.8332, 0.4988, 0.0145], ["N", 0.001, 0.832, 0.0145], ["N", 0.0014, 0.3343, 0.014], ["Ga", 0.1673, 0.6663, 0.0556], ["Ga", 0.3332, 0.0003, 0.0561], ["Ga", 0.1672, 0.1674, 0.0561], ["Ga", 0.3333, 0.5001, 0.0558], ["Ga", 0.5003, 0.8332, 0.0559], ["Ga", 0.5003, 0.3337, 0.0557], ["Ga", 0.6666, 0.6663, 0.0559], ["Ga", 0.8333, 0.0003, 0.0555], ["Ga", 0.6673, 0.1667, 0.0561], ["Ga", 0.8334, 0.4998, 0.0561], ["Ga", 1.0, 0.833, 0.0563], ["Ga", 0.0002, 0.3333, 0.0558], ["N", 0.0, 0.5, 0.0699], ["N", 0.1667, 0.8333, 0.0699], ["N", 0.0, 0.0, 0.0699], ["N", 0.1667, 0.3333, 0.0699], ["N", 0.3333, 0.6667, 0.0699], ["N", 0.3333, 0.1667, 0.0699], ["N", 0.5, 0.5, 0.0699], ["N", 0.6667, 0.8333, 0.0699], ["N", 0.5, 0.0, 0.0699], ["N", 0.6667, 0.3333, 0.0699], ["N", 0.8333, 0.6667, 0.0699], ["N", 0.8333, 0.1667, 0.0699], ["Ga", 0.0, 0.5, 0.1121], ["Ga", 0.1667, 0.8333, 0.1121], ["Ga", 0.0, 0.0, 0.1121], ["Ga", 0.1667, 0.3333, 0.1121], ["Ga", 0.3333, 0.6667, 0.1121], ["Ga", 0.3333, 0.1667, 0.1121], ["Ga", 0.5, 0.5, 0.1121], ["Ga", 0.6667, 0.8333, 0.1121], ["Ga", 0.5, 0.0, 0.1121], ["Ga", 0.6667, 0.3333, 0.1121], ["Ga", 0.8333, 0.6667, 0.1121], ["Ga", 0.8333, 0.1667, 0.1121], ["N", 0.1667, 0.6667, 0.1259], ["N", 0.3333, 1.0, 0.1259], ["N", 0.1667, 0.1667, 0.1259], ["N", 0.3333, 0.5, 0.1259], ["N", 0.5, 0.8333, 0.1259], ["N", 0.5, 0.3333, 0.1259], ["N", 0.6667, 0.6667, 0.1259], ["N", 0.8333, 1.0, 0.1259], ["N", 0.6667, 0.1667, 0.1259], ["N", 0.8333, 0.5, 0.1259], ["N", 0.0, 0.8333, 0.1259], ["N", 1.0, 0.3333, 0.1259], ["Ga", 0.1667, 0.6667, 0.1682], ["Ga", 0.3333, 1.0, 0.1682], ["Ga", 0.1667, 0.1667, 0.1682], ["Ga", 0.3333, 0.5, 0.1682], ["Ga", 0.5, 0.8333, 0.1682], ["Ga", 0.5, 0.3333, 0.1682], ["Ga", 0.6667, 0.6667, 0.1682], ["Ga", 0.8333, 1.0, 0.1682], ["Ga", 0.6667, 0.1667, 0.1682], ["Ga", 0.8333, 0.5, 0.1682], ["Ga", 0.0, 0.8333, 0.1682], ["Ga", 1.0, 0.3333, 0.1682], ["N", 0.0, 0.5, 0.182], ["N", 0.1667, 0.8333, 0.182], ["N", 0.0, 0.0, 0.182], ["N", 0.1667, 0.3333, 0.182], ["N", 0.3333, 0.6667, 0.182], ["N", 0.3333, 0.1667, 0.182], ["N", 0.5, 0.5, 0.182], ["N", 0.6667, 0.8333, 0.182], ["N", 0.5, 0.0, 0.182], ["N", 0.6667, 0.3333, 0.182], ["N", 0.8333, 0.6667, 0.182], ["N", 0.8333, 0.1667, 0.182], ["Ga", 0.0, 0.5, 0.2242], ["Ga", 0.1667, 0.8333, 0.2242], ["Ga", 0.0, 0.0, 0.2242], ["Ga", 0.1667, 0.3333, 0.2242], ["Ga", 0.3333, 0.6667, 0.2242], ["Ga", 0.3333, 0.1667, 0.2242], ["Ga", 0.5, 0.5, 0.2242], ["Ga", 0.6667, 0.8333, 0.2242], ["Ga", 0.5, 0.0, 0.2242], ["Ga", 0.6667, 0.3333, 0.2242], ["Ga", 0.8333, 0.6667, 0.2242], ["Ga", 0.8333, 0.1667, 0.2242], ["N", 0.1667, 0.6667, 0.238], ["N", 0.3333, 1.0, 0.238], ["N", 0.1667, 0.1667, 0.238], ["N", 0.3333, 0.5, 0.238], ["N", 0.5, 0.8333, 0.238], ["N", 0.5, 0.3333, 0.238], ["N", 0.6667, 0.6667, 0.238], ["N", 0.8333, 1.0, 0.238], ["N", 0.6667, 0.1667, 0.238], ["N", 0.8333, 0.5, 0.238], ["N", 0.0, 0.8333, 0.238], ["N", 1.0, 0.3333, 0.238], ["H", 0.3333, 1.0, 0.26], ["H", 0.1667, 0.1667, 0.26], ["H", 0.3333, 0.5, 0.26], ["H", 0.5, 0.8333, 0.26], ["H", 0.6667, 0.6667, 0.26], ["H", 0.6667, 0.1667, 0.26], ["H", 0.8333, 0.5, 0.26], ["H", 0.0, 0.8333, 0.26], ["H", 1.0, 0.3333, 0.26], ["O", 0.5331, 0.0085, 0.8551], ["Hf", 0.517, 0.334, 0.6721], ["O", 0.8573, 0.4924, 0.9113], ["O", 0.6593, 0.1457, 0.7539], ["O", 0.0006, 0.4963, 0.6417], ["O", 0.3516, 0.3253, 0.8629], ["O", 0.8077, 0.3193, 0.8127], ["O", 0.6654, 0.3265, 0.6458], ["O", 0.1862, 0.8316, 0.8495], ["O", 0.9796, 0.1874, 0.8106], ["O", 0.1517, 0.4872, 0.8137], ["O", 0.0004, 0.5136, 0.8578], ["O", 0.7256, 0.7603, 0.761], ["Hf", 0.5127, 0.172, 0.935], ["O", 0.4707, 0.5402, 0.7656], ["Hf", 0.986, 0.3457, 0.8358], ["O", 0.4094, 0.6695, 0.8047], ["O", 0.0463, 0.2113, 0.7], ["Hf", 0.5647, 0.7726, 0.7771], ["O", 0.1901, 0.5156, 0.6931], ["O", 0.8044, 0.1606, 0.8545], ["Mg", 0.8304, 0.3276, 0.9396], ["O", 0.1805, 0.1585, 0.9098], ["O", 0.3739, 0.0268, 0.737], ["Hf", 0.0012, 0.8314, 0.6729], ["Hf", 0.1812, 0.6765, 0.8691], ["Hf", 0.3585, 0.9836, 0.6682], ["O", 0.6296, 0.423, 0.7636], ["O", 0.8376, 0.835, 0.691], ["O", 0.6854, 0.8677, 0.8595], ["O", 0.5451, 0.2437, 0.8079], ["Hf", 0.9738, 0.645, 0.9372], ["Hf", 0.8295, 0.0056, 0.8296], ["O", 0.6699, 0.8274, 0.6462], ["Hf", 0.6386, 0.2092, 0.841], ["O", 0.0279, 0.6834, 0.691], ["O", 0.22, 0.5704, 0.7438], ["Mg", 0.3711, 0.6745, 0.7134], ["O", 0.3328, 0.9986, 0.9166], ["Hf", 0.1664, 0.1902, 0.6715], ["O", 0.8398, 0.1726, 0.9597], ["Hf", 0.6569, 0.0027, 0.89], ["O", 0.9125, 0.42, 0.748], ["Hf", 0.34, 0.8333, 0.9362], ["O", 0.8797, 0.7145, 0.8571], ["O", 0.5123, 0.0237, 0.6427], ["Mg", 0.1586, 0.1684, 0.8668], ["Hf", 0.5335, 0.4472, 0.8806], ["O", 0.6525, 0.927, 0.8053], ["Hf", 0.0541, 0.3777, 0.7224], ["O", 0.9681, 0.9854, 0.8581], ["Hf", 0.3165, 0.3359, 0.9343], ["O", 0.8313, 0.1501, 0.6446], ["O", 0.0094, 0.7554, 0.7958], ["Hf", 0.1234, 0.1505, 0.7893], ["O", 0.1282, 0.3347, 0.8605], ["O", 0.347, 0.2771, 0.6998], ["O", 0.9927, 0.8339, 0.9121], ["O", 0.1658, 0.8291, 0.9594], ["Hf", 0.6645, 0.6771, 0.6699], ["O", 0.6755, 0.8239, 0.9596], ["O", 0.6575, 0.6511, 0.9003], ["O", 0.6952, 0.0478, 0.6956], ["Hf", 0.6385, 0.5781, 0.7363], ["Hf", 0.477, 0.3755, 0.7962], ["O", 0.84, 0.6923, 0.6459], ["Hf", 0.9333, 0.8163, 0.7656], ["O", 0.3483, 0.1712, 0.6471], ["O", 0.1188, 0.3067, 0.7588], ["O", 0.485, 0.5055, 0.9593], ["O", 0.1934, 0.3263, 0.6433], ["O", 0.6578, 0.3718, 0.8632], ["Hf", 0.2577, 0.4955, 0.7778], ["O", 0.1708, 0.699, 0.9108], ["O", 0.6606, 0.3063, 0.9613], ["Mg", 0.8157, 0.9942, 0.6709], ["O", 0.9222, 0.9353, 0.8002], ["Hf", 0.5278, 0.6733, 0.934], ["O", 0.8092, 0.9764, 0.908], ["O", 0.2812, 0.3522, 0.8062], ["O", 0.3936, 0.5006, 0.9065], ["O", 0.5304, 0.1632, 0.6906], ["Mg", 0.8453, 0.53, 0.8715], ["Hf", 0.7366, 0.2163, 0.6712], ["Mg", 0.5009, 0.8219, 0.8379], ["O", 0.4784, 0.9993, 0.9612], ["O", 0.1768, 0.0766, 0.8233], ["O", 0.3254, 0.2272, 0.7683], ["Hf", 0.2721, 0.1183, 0.7313], ["O", 0.5437, 0.6435, 0.7059], ["Hf", 0.1521, 0.997, 0.9337], ["O", 0.6681, 0.4918, 0.6977], ["Mg", 0.8462, 0.0085, 0.9488], ["O", 0.331, 0.1698, 0.9589], ["O", 0.8433, 0.664, 0.9615], ["Mg", 0.8786, 0.5253, 0.713], ["Hf", 0.8348, 0.8257, 0.8871], ["O", 0.1844, 0.3391, 0.9604], ["O", 0.4983, 0.8277, 0.7436], ["O", 0.8849, 0.3608, 0.6953], ["Hf", 0.744, 0.3247, 0.772], ["O", 0.3207, 0.6858, 0.6431], ["O", 0.4988, 0.8349, 0.9112], ["Hf", 0.0435, 0.8663, 0.832], ["O", 0.8511, 0.6535, 0.7382], ["O", 0.0846, 0.0097, 0.7531], ["Hf", 0.15, 0.6258, 0.6655], ["O", 0.6615, 0.1649, 0.9103], ["O", 0.5302, 0.4957, 0.6466], ["Hf", 0.3173, 0.4743, 0.8425], ["O", 0.9868, 0.499, 0.9606], ["O", 0.3741, 0.8515, 0.6944], ["O", 0.0151, 0.0034, 0.9614], ["O", 0.5233, 0.51, 0.8315], ["O", 0.3693, 0.6884, 0.9586], ["O", 0.177, 0.0042, 0.6916], ["O", 0.1747, 0.8405, 0.6457], ["Hf", 0.5377, 0.0078, 0.7244], ["O", 0.0137, 0.0127, 0.648], ["O", 0.3463, 0.66, 0.8595], ["O", 0.4889, 0.3188, 0.9134]]}, "structure_after_r2scan": {"lattice_angstrom": [[9.567, 5.524, 0.0], [-9.567, 5.524, 0.0], [0.0, 0.0, 46.334]], "sites_fractional": [["Ga", 0.9992, 0.4981, 0.6032], ["Ga", 0.1672, 0.8316, 0.6041], ["Ga", 0.0014, 0.0014, 0.6064], ["Ga", 0.1699, 0.3351, 0.6052], ["Ga", 0.3338, 0.6692, 0.6053], ["Ga", 0.3339, 0.1661, 0.6058], ["Ga", 0.5002, 0.4986, 0.6059], ["Ga", 0.6662, 0.8339, 0.6062], ["Ga", 0.5043, 0.0018, 0.6043], ["Ga", 0.6676, 0.333, 0.6055], ["Ga", 0.8327, 0.6662, 0.6059], ["Ga", 0.8362, 0.1655, 0.6053], ["N", 0.1662, 0.6671, 0.5902], ["N", 0.3342, 0.0002, 0.5918], ["N", 0.1678, 0.1649, 0.5918], ["N", 0.3369, 0.5026, 0.592], ["N", 0.5026, 0.8348, 0.5915], ["N", 0.5, 0.3323, 0.5921], ["N", 0.666, 0.6663, 0.5923], ["N", 0.8347, 0.998, 0.5921], ["N", 0.6712, 0.1694, 0.5913], ["N", 0.8308, 0.5003, 0.5916], ["N", 0.0002, 0.8339, 0.5924], ["N", 0.0018, 0.331, 0.5912], ["Ga", 0.167, 0.667, 0.5489], ["Ga", 0.3335, 0.0003, 0.5495], ["Ga", 0.1667, 0.1661, 0.5497], ["Ga", 0.334, 0.5005, 0.5498], ["Ga", 0.5006, 0.8334, 0.5495], ["Ga", 0.5, 0.3333, 0.5497], ["Ga", 0.6664, 0.6667, 0.5499], ["Ga", 0.8335, 0.9995, 0.5498], ["Ga", 0.6677, 0.1674, 0.5494], ["Ga", 0.8326, 0.5002, 0.5495], ["Ga", 0.9998, 0.8336, 0.5499], ["Ga", 0.0003, 0.3326, 0.5494], ["N", 0.0, 0.5, 0.5357], ["N", 0.1667, 0.8333, 0.5357], ["N", 0.0, 0.0, 0.5357], ["N", 0.1667, 0.3333, 0.5357], ["N", 0.3333, 0.6667, 0.5357], ["N", 0.3333, 0.1667, 0.5357], ["N", 0.5, 0.5, 0.5357], ["N", 0.6667, 0.8333, 0.5357], ["N", 0.5, 0.0, 0.5357], ["N", 0.6667, 0.3333, 0.5357], ["N", 0.8333, 0.6667, 0.5357], ["N", 0.8333, 0.1667, 0.5357], ["Ga", 0.0, 0.5, 0.4934], ["Ga", 0.1667, 0.8333, 0.4934], ["Ga", 0.0, 0.0, 0.4934], ["Ga", 0.1667, 0.3333, 0.4934], ["Ga", 0.3333, 0.6667, 0.4934], ["Ga", 0.3333, 0.1667, 0.4934], ["Ga", 0.5, 0.5, 0.4934], ["Ga", 0.6667, 0.8333, 0.4934], ["Ga", 0.5, 0.0, 0.4934], ["Ga", 0.6667, 0.3333, 0.4934], ["Ga", 0.8333, 0.6667, 0.4934], ["Ga", 0.8333, 0.1667, 0.4934], ["N", 0.1667, 0.6667, 0.4796], ["N", 0.3333, 1.0, 0.4796], ["N", 0.1667, 0.1667, 0.4796], ["N", 0.3333, 0.5, 0.4796], ["N", 0.5, 0.8333, 0.4796], ["N", 0.5, 0.3333, 0.4796], ["N", 0.6667, 0.6667, 0.4796], ["N", 0.8333, 1.0, 0.4796], ["N", 0.6667, 0.1667, 0.4796], ["N", 0.8333, 0.5, 0.4796], ["N", 0.0, 0.8333, 0.4796], ["N", 1.0, 0.3333, 0.4796], ["Ga", 0.1667, 0.6667, 0.4374], ["Ga", 0.3333, 1.0, 0.4374], ["Ga", 0.1667, 0.1667, 0.4374], ["Ga", 0.3333, 0.5, 0.4374], ["Ga", 0.5, 0.8333, 0.4374], ["Ga", 0.5, 0.3333, 0.4374], ["Ga", 0.6667, 0.6667, 0.4374], ["Ga", 0.8333, 1.0, 0.4374], ["Ga", 0.6667, 0.1667, 0.4374], ["Ga", 0.8333, 0.5, 0.4374], ["Ga", 0.0, 0.8333, 0.4374], ["Ga", 1.0, 0.3333, 0.4374], ["N", 0.0, 0.5, 0.4236], ["N", 0.1667, 0.8333, 0.4236], ["N", 0.0, 0.0, 0.4236], ["N", 0.1667, 0.3333, 0.4236], ["N", 0.3333, 0.6667, 0.4236], ["N", 0.3333, 0.1667, 0.4236], ["N", 0.5, 0.5, 0.4236], ["N", 0.6667, 0.8333, 0.4236], ["N", 0.5, 0.0, 0.4236], ["N", 0.6667, 0.3333, 0.4236], ["N", 0.8333, 0.6667, 0.4236], ["N", 0.8333, 0.1667, 0.4236], ["Ga", 0.0, 0.5, 0.3813], ["Ga", 0.1667, 0.8333, 0.3813], ["Ga", 0.0, 0.0, 0.3813], ["Ga", 0.1667, 0.3333, 0.3813], ["Ga", 0.3333, 0.6667, 0.3813], ["Ga", 0.3333, 0.1667, 0.3813], ["Ga", 0.5, 0.5, 0.3813], ["Ga", 0.6667, 0.8333, 0.3813], ["Ga", 0.5, 0.0, 0.3813], ["Ga", 0.6667, 0.3333, 0.3813], ["Ga", 0.8333, 0.6667, 0.3813], ["Ga", 0.8333, 0.1667, 0.3813], ["N", 0.1667, 0.6667, 0.3675], ["N", 0.3333, 1.0, 0.3675], ["N", 0.1667, 0.1667, 0.3675], ["N", 0.3333, 0.5, 0.3675], ["N", 0.5, 0.8333, 0.3675], ["N", 0.5, 0.3333, 0.3675], ["N", 0.6667, 0.6667, 0.3675], ["N", 0.8333, 1.0, 0.3675], ["N", 0.6667, 0.1667, 0.3675], ["N", 0.8333, 0.5, 0.3675], ["N", 0.0, 0.8333, 0.3675], ["N", 1.0, 0.3333, 0.3675], ["H", 0.3333, 1.0, 0.3455], ["H", 0.1667, 0.1667, 0.3455], ["H", 0.3333, 0.5, 0.3455], ["H", 0.5, 0.8333, 0.3455], ["H", 0.6667, 0.6667, 0.3455], ["H", 0.6667, 0.1667, 0.3455], ["H", 0.8333, 0.5, 0.3455], ["H", 0.0, 0.8333, 0.3455], ["H", 1.0, 0.3333, 0.3455], ["Ga", 0.9977, 0.4989, 1.0], ["Ga", 0.1643, 0.8327, 0.0008], ["Ga", 0.0022, 0.0002, 0.0014], ["Ga", 0.164, 0.3339, 0.9998], ["Ga", 0.3351, 0.6662, 0.9994], ["Ga", 0.3308, 0.1676, 0.0003], ["Ga", 0.4979, 0.5005, 0.9997], ["Ga", 0.6655, 0.8306, 1.0], ["Ga", 0.5, 0.0015, 0.0008], ["Ga", 0.6661, 0.3329, 0.0005], ["Ga", 0.8309, 0.6652, 0.0004], ["Ga", 0.8329, 0.1705, 0.9991], ["N", 0.168, 0.6669, 0.0129], ["N", 0.3309, 0.0007, 0.0138], ["N", 0.1668, 0.1685, 0.0144], ["N", 0.3323, 0.501, 0.0139], ["N", 0.5002, 0.8341, 0.0136], ["N", 0.4984, 0.334, 0.0132], ["N", 0.6642, 0.6648, 0.014], ["N", 0.8327, 0.0002, 0.013], ["N", 0.6654, 0.1659, 0.0144], ["N", 0.8313, 0.4985, 0.0145], ["N", 0.9993, 0.8323, 0.0145], ["N", 0.9994, 0.3345, 0.014], ["Ga", 0.167, 0.6664, 0.0556], ["Ga", 0.333, 0.0003, 0.056], ["Ga", 0.167, 0.1673, 0.0562], ["Ga", 0.3332, 0.5002, 0.0558], ["Ga", 0.5001, 0.8334, 0.0558], ["Ga", 0.5, 0.3338, 0.0557], ["Ga", 0.6663, 0.6663, 0.0559], ["Ga", 0.833, 0.0003, 0.0555], ["Ga", 0.667, 0.1666, 0.0561], ["Ga", 0.8331, 0.4997, 0.056], ["Ga", 0.9999, 0.833, 0.0563], ["Ga", 1.0, 0.3334, 0.0558], ["N", 0.0, 0.5, 0.0699], ["N", 0.1667, 0.8333, 0.0699], ["N", 0.0, 0.0, 0.0699], ["N", 0.1667, 0.3333, 0.0699], ["N", 0.3333, 0.6667, 0.0699], ["N", 0.3333, 0.1667, 0.0699], ["N", 0.5, 0.5, 0.0699], ["N", 0.6667, 0.8333, 0.0699], ["N", 0.5, 0.0, 0.0699], ["N", 0.6667, 0.3333, 0.0699], ["N", 0.8333, 0.6667, 0.0699], ["N", 0.8333, 0.1667, 0.0699], ["Ga", 0.0, 0.5, 0.1121], ["Ga", 0.1667, 0.8333, 0.1121], ["Ga", 0.0, 0.0, 0.1121], ["Ga", 0.1667, 0.3333, 0.1121], ["Ga", 0.3333, 0.6667, 0.1121], ["Ga", 0.3333, 0.1667, 0.1121], ["Ga", 0.5, 0.5, 0.1121], ["Ga", 0.6667, 0.8333, 0.1121], ["Ga", 0.5, 0.0, 0.1121], ["Ga", 0.6667, 0.3333, 0.1121], ["Ga", 0.8333, 0.6667, 0.1121], ["Ga", 0.8333, 0.1667, 0.1121], ["N", 0.1667, 0.6667, 0.1259], ["N", 0.3333, 1.0, 0.1259], ["N", 0.1667, 0.1667, 0.1259], ["N", 0.3333, 0.5, 0.1259], ["N", 0.5, 0.8333, 0.1259], ["N", 0.5, 0.3333, 0.1259], ["N", 0.6667, 0.6667, 0.1259], ["N", 0.8333, 1.0, 0.1259], ["N", 0.6667, 0.1667, 0.1259], ["N", 0.8333, 0.5, 0.1259], ["N", 0.0, 0.8333, 0.1259], ["N", 1.0, 0.3333, 0.1259], ["Ga", 0.1667, 0.6667, 0.1682], ["Ga", 0.3333, 1.0, 0.1682], ["Ga", 0.1667, 0.1667, 0.1682], ["Ga", 0.3333, 0.5, 0.1682], ["Ga", 0.5, 0.8333, 0.1682], ["Ga", 0.5, 0.3333, 0.1682], ["Ga", 0.6667, 0.6667, 0.1682], ["Ga", 0.8333, 1.0, 0.1682], ["Ga", 0.6667, 0.1667, 0.1682], ["Ga", 0.8333, 0.5, 0.1682], ["Ga", 0.0, 0.8333, 0.1682], ["Ga", 1.0, 0.3333, 0.1682], ["N", 0.0, 0.5, 0.182], ["N", 0.1667, 0.8333, 0.182], ["N", 0.0, 0.0, 0.182], ["N", 0.1667, 0.3333, 0.182], ["N", 0.3333, 0.6667, 0.182], ["N", 0.3333, 0.1667, 0.182], ["N", 0.5, 0.5, 0.182], ["N", 0.6667, 0.8333, 0.182], ["N", 0.5, 0.0, 0.182], ["N", 0.6667, 0.3333, 0.182], ["N", 0.8333, 0.6667, 0.182], ["N", 0.8333, 0.1667, 0.182], ["Ga", 0.0, 0.5, 0.2242], ["Ga", 0.1667, 0.8333, 0.2242], ["Ga", 0.0, 0.0, 0.2242], ["Ga", 0.1667, 0.3333, 0.2242], ["Ga", 0.3333, 0.6667, 0.2242], ["Ga", 0.3333, 0.1667, 0.2242], ["Ga", 0.5, 0.5, 0.2242], ["Ga", 0.6667, 0.8333, 0.2242], ["Ga", 0.5, 0.0, 0.2242], ["Ga", 0.6667, 0.3333, 0.2242], ["Ga", 0.8333, 0.6667, 0.2242], ["Ga", 0.8333, 0.1667, 0.2242], ["N", 0.1667, 0.6667, 0.238], ["N", 0.3333, 1.0, 0.238], ["N", 0.1667, 0.1667, 0.238], ["N", 0.3333, 0.5, 0.238], ["N", 0.5, 0.8333, 0.238], ["N", 0.5, 0.3333, 0.238], ["N", 0.6667, 0.6667, 0.238], ["N", 0.8333, 1.0, 0.238], ["N", 0.6667, 0.1667, 0.238], ["N", 0.8333, 0.5, 0.238], ["N", 0.0, 0.8333, 0.238], ["N", 1.0, 0.3333, 0.238], ["H", 0.3333, 1.0, 0.26], ["H", 0.1667, 0.1667, 0.26], ["H", 0.3333, 0.5, 0.26], ["H", 0.5, 0.8333, 0.26], ["H", 0.6667, 0.6667, 0.26], ["H", 0.6667, 0.1667, 0.26], ["H", 0.8333, 0.5, 0.26], ["H", 0.0, 0.8333, 0.26], ["H", 1.0, 0.3333, 0.26], ["O", 0.5226, 0.0043, 0.8551], ["Hf", 0.5079, 0.33, 0.6722], ["O", 0.8502, 0.4924, 0.911], ["O", 0.6441, 0.1351, 0.7546], ["O", 0.9962, 0.4979, 0.6418], ["O", 0.3398, 0.326, 0.8631], ["O", 0.7932, 0.3132, 0.8122], ["O", 0.6551, 0.3203, 0.646], ["O", 0.1733, 0.8288, 0.8499], ["O", 0.9677, 0.1825, 0.8102], ["O", 0.1344, 0.4809, 0.8119], ["O", 0.9885, 0.5096, 0.8575], ["O", 0.711, 0.749, 0.7625], ["Hf", 0.5066, 0.1719, 0.9346], ["O", 0.4553, 0.5321, 0.7647], ["Hf", 0.9734, 0.3425, 0.8351], ["O", 0.3937, 0.6566, 0.8049], ["O", 0.0262, 0.1953, 0.6985], ["Hf", 0.548, 0.7607, 0.7772], ["O", 0.1765, 0.5031, 0.6924], ["O", 0.7934, 0.1563, 0.854], ["Mg", 0.8243, 0.3262, 0.9394], ["O", 0.1718, 0.1575, 0.91], ["O", 0.3592, 0.0155, 0.7378], ["Hf", 0.9941, 0.8246, 0.6729], ["Hf", 0.168, 0.6725, 0.8689], ["Hf", 0.3495, 0.9795, 0.6683], ["O", 0.617, 0.416, 0.7635], ["O", 0.8325, 0.8297, 0.6916], ["O", 0.6755, 0.8636, 0.8595], ["O", 0.5302, 0.2384, 0.808], ["Hf", 0.9676, 0.6439, 0.9369], ["Hf", 0.8175, 0.0014, 0.829], ["O", 0.6675, 0.827, 0.6464], ["Hf", 0.6252, 0.2049, 0.8408], ["O", 0.0186, 0.6766, 0.6912], ["O", 0.2029, 0.5619, 0.7429], ["Mg", 0.3593, 0.6663, 0.7133], ["O", 0.3267, 0.9984, 0.9166], ["Hf", 0.1584, 0.1845, 0.6713], ["O", 0.834, 0.1714, 0.9599], ["Hf", 0.6503, 0.0016, 0.8896], ["O", 0.8961, 0.4086, 0.7476], ["Hf", 0.3344, 0.8327, 0.9358], ["O", 0.8687, 0.7123, 0.8568], ["O", 0.5085, 0.0224, 0.6435], ["Mg", 0.1468, 0.1691, 0.867], ["Hf", 0.5224, 0.446, 0.8804], ["O", 0.6382, 0.9151, 0.8052], ["Hf", 0.0372, 0.3661, 0.7212], ["O", 0.9574, 0.9833, 0.8575], ["Hf", 0.3093, 0.3346, 0.9345], ["O", 0.8238, 0.1453, 0.6449], ["O", 0.998, 0.7509, 0.7955], ["Hf", 0.1089, 0.143, 0.7886], ["O", 0.1163, 0.3333, 0.8597], ["O", 0.3364, 0.2708, 0.6998], ["O", 0.9847, 0.8333, 0.912], ["O", 0.1604, 0.8285, 0.9594], ["Hf", 0.6584, 0.6758, 0.6699], ["O", 0.6704, 0.8227, 0.9597], ["O", 0.65, 0.6501, 0.9005], ["O", 0.6828, 0.0388, 0.6963], ["Hf", 0.6272, 0.5718, 0.7363], ["Hf", 0.4624, 0.3685, 0.7954], ["O", 0.8332, 0.6875, 0.6459], ["Hf", 0.9203, 0.81, 0.7653], ["O", 0.3402, 0.1666, 0.647], ["O", 0.1028, 0.2969, 0.7574], ["O", 0.4797, 0.5054, 0.9595], ["O", 0.1884, 0.3228, 0.6436], ["O", 0.6457, 0.368, 0.863], ["Hf", 0.2405, 0.4859, 0.7764], ["O", 0.1637, 0.6976, 0.9107], ["O", 0.6537, 0.3044, 0.9612], ["Mg", 0.818, 0.997, 0.6729], ["O", 0.9107, 0.931, 0.7997], ["Hf", 0.5217, 0.6725, 0.934], ["O", 0.8032, 0.9769, 0.9077], ["O", 0.2661, 0.3452, 0.8053], ["O", 0.3855, 0.5002, 0.9071], ["O", 0.517, 0.1558, 0.6913], ["Mg", 0.8335, 0.5267, 0.8711], ["Hf", 0.7198, 0.2027, 0.6708], ["Mg", 0.49, 0.8178, 0.838], ["O", 0.4718, 0.9986, 0.9611], ["O", 0.1662, 0.0725, 0.8224], ["O", 0.3125, 0.2203, 0.7677], ["Hf", 0.26, 0.1091, 0.7312], ["O", 0.5358, 0.6401, 0.7056], ["Hf", 0.1454, 0.9955, 0.9334], ["O", 0.6577, 0.4848, 0.6979], ["Mg", 0.8415, 0.0078, 0.9485], ["O", 0.3257, 0.1697, 0.959], ["O", 0.8399, 0.6647, 0.9617], ["Mg", 0.8647, 0.5174, 0.7124], ["Hf", 0.826, 0.8241, 0.8868], ["O", 0.1788, 0.3375, 0.9609], ["O", 0.484, 0.8194, 0.7438], ["O", 0.8684, 0.3493, 0.6948], ["Hf", 0.729, 0.3165, 0.7718], ["O", 0.3157, 0.6831, 0.6434], ["O", 0.4932, 0.8343, 0.9112], ["Hf", 0.0325, 0.863, 0.8314], ["O", 0.839, 0.6463, 0.7382], ["O", 0.0725, 0.0017, 0.7525], ["Hf", 0.1454, 0.6235, 0.666], ["O", 0.6551, 0.1636, 0.9101], ["O", 0.5243, 0.4932, 0.6467], ["Hf", 0.3059, 0.4725, 0.841], ["O", 0.9808, 0.4989, 0.9606], ["O", 0.358, 0.8423, 0.6942], ["O", 0.0108, 0.0027, 0.9616], ["O", 0.5105, 0.5047, 0.8305], ["O", 0.3634, 0.6892, 0.9588], ["O", 0.1704, 0.9977, 0.6912], ["O", 0.1676, 0.8363, 0.6455], ["Hf", 0.5241, 0.9991, 0.7249], ["O", 0.0087, 0.0075, 0.6478], ["O", 0.3324, 0.6562, 0.859], ["O", 0.481, 0.3178, 0.9131]]}, "definitions": "The barrier for holes is the channel's valence edge less the insulator's, and that for electrons is the insulator's conduction edge less the channel's. By our own rule, the glass's valence edge passes over one filled level for every 20 anions, which in oxides usually puts it 0.2 to 0.7 eV under the highest, and with nitrogen can put it further. Its conduction edge passes over up to as many empty levels that are spread over fewer than ten atoms.", "notes_on_the_results": {"known_limit": "Against 12 measured cases on GaN and SiC, ten of this method's conduction edges were within about 0.8 eV, as often high as low. MgO's was about 3 eV too low, and that of an oxide of Al and Ti 1.5 eV too high. So a change in the barrier for electrons between insulators was no better than predicting none. "}, "run_times": ["r²SCAN and HSE06 on the channel's crystal (4 atoms): 11 s on 16 vCPUs (Intel Xeon).", "melt, quench and vibrations of the glass with PET-MAD, 6 runs (98 atoms): 1,162 to 2,651 s each on 4 vCPUs (AMD EPYC, Intel Xeon).", "r²SCAN relaxation of the glass in the DFT code, 6 runs (98 atoms): 187 to 298 s each on 16 vCPUs (AMD EPYC).", "levels of the glass in the DFT code, once with HSE06 and twice with dielectric-dependent PBE0, 6 runs (98 atoms): 358 to 426 s each on 16 vCPUs (AMD EPYC).", "melt and quench of the insulator on the channel with PET-MAD, 10 runs (289 atoms): 646 to 2,012 s each on 16 vCPUs (AMD EPYC, Intel Xeon).", "r²SCAN relaxation of the stack in the DFT code, 10 runs (379 atoms): 439 to 943 s each on 16 vCPUs (AMD EPYC, Intel Xeon)."]}